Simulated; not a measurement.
{"formula": "Ca3GeO", "space_group": "Pm-3m", "property": "surface energy and band edges", "of": {"face": "(2 1 0)", "terminations": ["Ca2O, with CaGe at 1.05 Å beneath it as cut", "CaGe, with Ca2O at 1.05 Å beneath it as cut"]}, "method": {"name": "r²SCAN on a slab", "program": "dft"}, "notes": ["The cut breaks 20.2 Ca–Ge (3.33 Å) and 6.1 Ca–O (2.35 Å) bonds per nm², for the two new faces together.", "The slab's two sides differ, so its energy and stress are their means, and any pair of numbers is in the order of the terminations.", "The slab is bare and stoichiometric. A learned potential (PET-OMat) chose its cut.", "The remaining notes are on the crystal's structure and ground state.", "A measured crystal that otherwise matches it is reported with a distortion to a lower symmetry, which the calculated one lacks."], "caution": "Some of these results are doubtful; see the notes after them.", "structure": {"cell": {"a": 4.704}, "sites": [["Ca", "3c", 0, 0.5, 0.5], ["Ge", "1a", 0, 0, 0], ["O", "1b", 0.5, 0.5, 0.5]], "relaxed_in": "r²SCAN", "starting_structure": "a calculated one from the Materials Project", "slab": {"atoms": 45, "thickness_A": 18.9, "surface_cell": {"a": 4.7, "b": 10.52, "gamma": 90.0}}}, "values": {"mean_surface_energy_J_per_m2": null, "ionisation_energy_eV": null, "electron_affinity_eV": null}, "ground_state": {"method": "r²SCAN", "program": "dft", "energy_above_hull_meV_per_atom": 0, "magnetic_order": "none"}, "notes_on_the_results": {"notes": ["As cut, the slab has an electric field inside, from a polar cut or from charge that passes between its sides, and it wasn't relaxed. Another termination of this face needn't have one. Such a field tilts a slab's levels, and makes its energy depend on its thickness. So its figures are unreliable, and none is given as a value.", "The remaining notes are on the crystal's structure and ground state.", "In r²SCAN, a gap as narrow as this crystal's is often half the real one, or less."], "on_the_method": {"known_error": "None applies, since it gives no value."}}, "run_times": {"this_property": ["The learned potential PET-OMat, first guess at the structure, which DFT may not use (5 atoms): 10 s on 4 vCPUs (Intel Xeon).", "The learned potential PET-OMat, screening and relaxations of candidate slabs, 3 runs (at most 128 atoms): from 30 s (1 face) to 2.5 min (7 faces) on 16 vCPUs, summing to 3.9 min.", "r²SCAN relaxation in a fixed cell, 7 runs (cell with vacuum): from 2.0 min (25 atoms, 20 k-points, 6 steps) to 22 min (90 atoms, 9 k-points, 8 steps) on 16 vCPUs (AMD EPYC), summing to 60 min.", "r²SCAN single point, 10 runs: from 8 s (5 atoms, 330 k-points) to 2.4 min (25 atoms, 36 k-points, cell with vacuum) on 4 vCPUs, summing to 6.7 min.", "r²SCAN single point, 10 runs: from 21 s (10 atoms, 1,008 k-points) to 4.9 min (45 atoms, 72 k-points, cell with vacuum) on 16 vCPUs, summing to 20 min.", "r²SCAN single point with band energies, 2 runs (cell with vacuum): 1.8 min (35 atoms, 30 k-points, bands at 22 k-points) and 12 min (90 atoms, 9 k-points, bands at 12 k-points) on 16 vCPUs (AMD EPYC).", "r²SCAN single point with band energies, 2 runs (5 atoms, bands at 1 k-point): 3 s (128 k-points) and 7 s (256 k-points) on 4 vCPUs.", "HSE06 single point, 3 runs: from 9 s (5 atoms, 128 k-points) to 12 min (30 atoms, 15 k-points, cell with vacuum) on 16 vCPUs, summing to 19 min.", "HSE06 single point (60 atoms, 4 k-points, cell with vacuum): 83 min on 32 vCPUs (Intel Xeon).", "HSE06 single point with band energies (5 atoms, 128 k-points, bands at 2 k-points): 15 s on 16 vCPUs (AMD EPYC).", "Together these used 76 vCPU-hours.", "These runs were for 5 cuts of its faces together."]}}